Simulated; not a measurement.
{"subject": "Diffusion of Br along the (10-11)[1-210] symmetric tilt boundary of Ru (hcp)", "series": ["Solutes and the host's own atoms diffusing along the (10-11)[1-210] symmetric tilt boundary of Ru (hcp), in which the moving element changes", "Diffusion of Br along grain boundaries of Ru (hcp), in which the boundary changes", "Diffusion of Br along the (10-11)[1-210] symmetric tilt boundary of metals, in which the host changes"], "method": "Plane-wave PAW r²SCAN, at a cutoff of 450 eV, with no spin–orbit coupling, zero-point energy, tunnelling or entropy. The periodic cell has 140 sites and one defect, 8.3 Å from its images. Its size is fixed, as are the atoms at its second boundary, 14.4 Å away. The perfect crystal's cell has 96 sites, and meshes that are about as dense. A learned potential proposed the defect's forms and the hops between them, some of several atoms at once, within about 4.5 Å of the boundary. An optimiser of ours then relaxed on r²SCAN's forces the forms that might be lowest, and the forms and saddles of the lowest routes, aiming at 0.03 eV/Å, on 6 k-points and with a Gaussian smearing of 0.25 eV. Those runs had no spin. It passed by those of the host's hops that the potential, corrected by the case's DFT results, put about 0.3 eV or more under their route's top. Hops in which atoms pass from site to site in a ring round the cell were left out. Each relaxed hop was traced from end to end, in steps that move no atom by more than about 1 Å, so a short one may have no points but its ends and its top. No frequencies were calculated. Each energy is a single point on 29 k-points, with a search for lower electronic states, extrapolated from a smearing of 0.15 eV. There the program solves a few k-points and interpolates to the rest, and the search's trials take a coarser mesh. The other methods are such single points on r²SCAN's deciding structures, on 29 k-points, scaled to their own volume of Ru: PBEsol (360 eV, lengths × 0.9954) and RPBE (360 eV, lengths × 1.0116). Lengths, charges and moments are r²SCAN's. A route is a chain of hops that carries Br on without end, at least partly along the named direction, and its migration barrier is its highest point over that defect's lowest form. A guest and its vacancy or extra atom travel together, within about half the cell's width, so routes on which they part are left out. Each activation energy counts from the lowest state in its own cell, so where the boundary binds the mover it can have a higher one than the crystal and still carry more. An activation energy adds the cost of forming that defect from the lowest state of Br in the same cell, with the host's atoms taken from or given to the perfect crystal.", "known_errors": "In random cases without a gap, a second search, twice as hard and on another potential, changed the easiest direction's value by 0.03 eV on average (2% of the mean value), and by over 0.1 eV in 4 of 32, and the other direction's by 0.02 eV on average (1% of the mean value), and by over 0.1 eV in 3 of 32. In tests, mostly of metals' grain boundaries, a new search in a cell of about twice the area changed the easiest direction's value by 0.15 eV on average (8% of the mean value), and by over 0.1 eV in 7 of 12, and the other direction's by 0.13 eV on average (6% of the mean value), and by over 0.1 eV in 3 of 11. One ordered boundary or interface at 0 K isn't a real one, which is more disordered and has many routes.", "lab_check": "This sort missed its lab check, of activation energies in metals. Differences between guests in one metal were off by 0.41 eV, or 148% of their measured size. Differences between metals' self-diffusion were off by 0.50 eV, or 54% of their measured size. Most guests' measurements are of the triple product, which includes segregation, and were compared with the route's top over the guest in the perfect crystal. The median of three of our higher-energy boundaries stood for a polycrystal. Each was taken in its easiest direction, though a real polycrystal needs the harder ones too.", "clean_boundary": {"method": "r²SCAN", "crystal": "hcp", "disorientation_deg": 57.59, "energy_J_m2": 0.591, "excess_volume_A": 0.06, "work_of_separation_J_m2": 5.73, "roomiest_hole_radius_A": 1.89, "roomiest_hole_radius_in_the_bulk_A": 1.89, "repeat_in_coincidence_cells": 1, "found_by": "A search of 1,969 trials on interatomic potentials, ranked by the learned PET-MAD, varied the grains' slide, the boundary's number of atoms and its repeat, at the crystal's composition. r²SCAN relaxed the lowest candidates, and this is the lowest of those that ended soundly, or the simplest that ties with it."}, "in_the_perfect_crystal": [{"defect": "Br on a site", "searched": {"PET-MAD": {"starts": 5, "forms": 1}, "r²SCAN": {"forms": 1}}, "forms": [{"form": "A", "Br": {"neighbours_A": {"Ru": [2.56, 2.57, 2.58, 2.76, 2.77, 2.78, 2.79, 2.79, 2.8, 2.84, 2.85, 2.86]}, "next_atom_beyond_those_A": 3.67, "Voronoi_volume_A3": 14.5, "from_the_nearest_Ru_site_A": 0.18, "Bader_charge_e": -0.29}, "over_the_lowest_form_eV": {"r²SCAN": 0.0}}], "lowest_form_over_the_lowest_state_of_Br_here_eV": {"r²SCAN": 0.0, "PBEsol": 0.0, "RPBE": 0.0}}, {"defect": "Br in place of Ru, with one Ru vacancy", "searched": {"PET-MAD": {"starts": 40, "forms": 9, "paths": 40}, "r²SCAN": {"forms": 3, "paths": 2}}, "forms": [{"form": "A", "Br": {"neighbours_A": {"Ru": [2.44, 2.44, 2.47, 2.48]}, "next_atom_beyond_those_A": 2.9, "Voronoi_volume_A3": 17.3, "from_the_nearest_Ru_site_A": 0.87, "Bader_charge_e": -0.3}, "emptiest_Ru_site_before_it_was_emptied": {"neighbours_A": {"Ru": [2.64, 2.64, 2.64, 2.64, 2.64, 2.64, 2.7, 2.7, 2.7, 2.7, 2.7, 2.7]}, "next_atom_beyond_those_A": 3.78, "Voronoi_volume_A3": 13.5}, "nearest_atom_to_that_site_now_A": 1.77, "Br_to_that_A": 1.77, "over_the_lowest_form_eV": {"r²SCAN": 0.0}}, {"form": "B", "Br": {"neighbours_A": {"Ru": [2.42, 2.43, 2.43, 2.56, 2.81, 2.81]}, "next_atom_beyond_those_A": 3.17, "Voronoi_volume_A3": 17.1, "from_the_nearest_Ru_site_A": 0.92, "Bader_charge_e": -0.31}, "emptiest_Ru_site_before_it_was_emptied": {"neighbours_A": {"Ru": [2.64, 2.64, 2.64, 2.64, 2.64, 2.64, 2.7, 2.7, 2.7, 2.7, 2.7, 2.7]}, "next_atom_beyond_those_A": 3.78, "Voronoi_volume_A3": 13.5}, "nearest_atom_to_that_site_now_A": 1.79, "Br_to_that_A": 1.79, "over_the_lowest_form_eV": {"r²SCAN": 0.16}}], "lowest_form_over_the_lowest_state_of_Br_here_eV": {"r²SCAN": 1.39, "PBEsol": 1.78, "RPBE": 1.4}, "main_hops": [{"hop": 1, "between_forms": ["B", "B"], "atoms_that_move_A": [["Ru", 2.89], ["Br", 1.03]], "Br_at_the_top": {"neighbours_A": {"Ru": [2.59, 2.65, 2.65, 2.65, 2.65, 2.69, 2.7, 2.78, 2.79, 2.88, 2.88]}, "next_atom_beyond_those_A": 3.67, "Voronoi_volume_A3": 14.9, "Bader_charge_e": -0.34}, "top_over_its_two_ends_eV": {"r²SCAN": [2.58, 2.58]}, "top_over_the_lowest_form_eV": {"r²SCAN": 2.74}}], "lowest_route_in_any_direction": {"hops_in_a_repeat": 5, "repeat_A": 2.7, "highest_hop": 1, "migration_barrier_eV": {"r²SCAN": 2.74, "PBEsol": 2.72, "RPBE": 2.51}}}, {"defect": "Br as an interstitial, or on a site beside an interstitial Ru atom", "not_calculated": "The learned potential put this defect's forms, and any routes that it found, over 1 eV above another's."}], "at_the_boundary": [{"defect": "Br on a site", "searched": {"PET-MAD": {"starts": 22, "forms": 6}, "r²SCAN": {"forms": 3}}, "forms": [{"form": "A", "Br": {"height_A": 0.0, "neighbours_A": {"Ru": [2.53, 2.53, 2.63, 2.63, 2.71, 2.71, 2.71, 2.72, 2.74, 2.76, 2.76]}, "next_atom_beyond_those_A": 3.69, "Voronoi_volume_A3": 13.9, "from_the_nearest_Ru_site_A": 0.03, "Bader_charge_e": -0.34}, "over_the_lowest_form_eV": {"r²SCAN": 0.0}}, {"form": "B", "Br": {"height_A": 2.26, "neighbours_A": {"Ru": [2.49, 2.53, 2.62, 2.62, 2.77, 2.77, 2.84, 2.84, 2.94, 2.95, 2.98, 2.98]}, "next_atom_beyond_those_A": 3.61, "Voronoi_volume_A3": 14.9, "from_the_nearest_Ru_site_A": 0.16, "Bader_charge_e": -0.3}, "over_the_lowest_form_eV": {"r²SCAN": 0.04}}], "lowest_form_over_the_lowest_state_of_Br_here_eV": {"r²SCAN": 0.0, "PBEsol": 0.0, "RPBE": 0.0}}, {"defect": "Br in place of Ru, with one Ru vacancy", "searched": {"PET-MAD": {"starts": 134, "forms": 102, "paths": 527}, "r²SCAN": {"forms": 14, "paths": 12, "further_tops_looked_at": 13}}, "forms": [{"form": "A", "Br": {"height_A": 1.43, "neighbours_A": {"Ru": [2.51, 2.51, 2.57, 2.57]}, "next_atom_beyond_those_A": 2.88, "Voronoi_volume_A3": 17.5, "from_the_nearest_Ru_site_A": 0.91, "Bader_charge_e": -0.32}, "emptiest_Ru_site_before_it_was_emptied": {"height_A": 0.0, "neighbours_A": {"Ru": [2.53, 2.53, 2.61, 2.61, 2.61, 2.61, 2.62, 2.62, 2.62, 2.7, 2.7]}, "next_atom_beyond_those_A": 3.7, "Voronoi_volume_A3": 13.0}, "nearest_atom_to_that_site_now_A": 1.62, "Br_to_that_A": 1.62, "over_the_lowest_form_eV": {"r²SCAN": 0.0}}, {"form": "B", "Br": {"height_A": 0.0, "neighbours_A": {"Ru": [2.35, 2.35, 2.38]}, "next_atom_beyond_those_A": 2.74, "Voronoi_volume_A3": 16.2, "from_the_nearest_Ru_site_A": 1.15, "Bader_charge_e": -0.31}, "emptiest_Ru_site_before_it_was_emptied": {"height_A": 0.0, "neighbours_A": {"Ru": [2.53, 2.53, 2.61, 2.61, 2.61, 2.61, 2.62, 2.62, 2.62, 2.7, 2.7]}, "next_atom_beyond_those_A": 3.7, "Voronoi_volume_A3": 13.0}, "nearest_atom_to_that_site_now_A": 1.55, "Br_to_that_A": 1.55, "over_the_lowest_form_eV": {"r²SCAN": 0.05}}, {"form": "C", "Br": {"height_A": 2.01, "neighbours_A": {"Ru": [2.49, 2.52, 2.53, 2.61, 2.61, 2.69, 2.91, 2.91]}, "next_atom_beyond_those_A": 3.61, "Voronoi_volume_A3": 17.4, "from_the_nearest_Ru_site_A": 1.38, "Bader_charge_e": -0.34}, "emptiest_Ru_site_before_it_was_emptied": {"height_A": 2.28, "neighbours_A": {"Ru": [2.53, 2.61, 2.63, 2.63, 2.68, 2.68, 2.68, 2.68, 2.7, 2.7, 2.89, 2.89]}, "next_atom_beyond_those_A": 3.7, "Voronoi_volume_A3": 13.7}, "nearest_atom_to_that_site_now_A": 1.38, "Br_to_that_A": 1.38, "over_the_lowest_form_eV": {"r²SCAN": 0.26}}, {"form": "D", "Br": {"height_A": 1.37, "neighbours_A": {"Ru": [2.44, 2.46, 2.49, 2.52]}, "next_atom_beyond_those_A": 2.87, "Voronoi_volume_A3": 16.7, "from_the_nearest_Ru_site_A": 0.67, "Bader_charge_e": -0.31}, "emptiest_Ru_site_before_it_was_emptied": {"height_A": 0.0, "neighbours_A": {"Ru": [2.53, 2.53, 2.61, 2.61, 2.61, 2.61, 2.62, 2.62, 2.62, 2.7, 2.7]}, "next_atom_beyond_those_A": 3.7, "Voronoi_volume_A3": 13.0}, "nearest_atom_to_that_site_now_A": 1.96, "Br_to_that_A": 1.96, "over_the_lowest_form_eV": {"r²SCAN": 0.28}}, {"form": "E", "Br": {"height_A": 1.91, "neighbours_A": {"Ru": [2.41, 2.45, 2.55, 2.59, 2.66, 2.88]}, "next_atom_beyond_those_A": 3.08, "Voronoi_volume_A3": 17.1, "from_the_nearest_Ru_site_A": 0.84, "Bader_charge_e": -0.33}, "emptiest_Ru_site_before_it_was_emptied": {"height_A": 1.88, "neighbours_A": {"Ru": [2.61, 2.61, 2.61, 2.67, 2.68, 2.68, 2.7, 2.7, 2.72, 2.72, 2.72, 2.72]}, "next_atom_beyond_those_A": 3.76, "Voronoi_volume_A3": 13.6}, "nearest_atom_to_that_site_now_A": 1.9, "Br_to_that_A": 1.9, "over_the_lowest_form_eV": {"r²SCAN": 0.97}}, {"form": "F", "Br": {"height_A": 2.21, "neighbours_A": {"Ru": [2.48, 2.51, 2.55, 2.56, 2.75, 2.77, 2.81, 2.85, 2.97, 2.99, 3.02, 3.06]}, "next_atom_beyond_those_A": 3.46, "Voronoi_volume_A3": 14.7, "from_the_nearest_Ru_site_A": 0.27, "Bader_charge_e": -0.31}, "emptiest_Ru_site_before_it_was_emptied": {"height_A": 0.0, "neighbours_A": {"Ru": [2.53, 2.53, 2.61, 2.61, 2.61, 2.61, 2.62, 2.62, 2.62, 2.7, 2.7]}, "next_atom_beyond_those_A": 3.7, "Voronoi_volume_A3": 13.0}, "nearest_atom_to_that_site_now_A": 2.37, "Br_to_that_A": 3.54, "over_the_lowest_form_eV": {"r²SCAN": 1.09}}, {"form": "G", "Br": {"height_A": 1.77, "neighbours_A": {"Ru": [2.43, 2.64, 2.65, 2.69, 2.7, 2.72, 2.75, 2.77, 2.88, 2.95, 3.01, 3.07]}, "next_atom_beyond_those_A": 3.46, "Voronoi_volume_A3": 14.7, "from_the_nearest_Ru_site_A": 0.37, "Bader_charge_e": -0.3}, "emptiest_Ru_site_before_it_was_emptied": {"height_A": 0.0, "neighbours_A": {"Ru": [2.53, 2.53, 2.61, 2.61, 2.61, 2.61, 2.62, 2.62, 2.62, 2.7, 2.7]}, "next_atom_beyond_those_A": 3.7, "Voronoi_volume_A3": 13.0}, "nearest_atom_to_that_site_now_A": 2.43, "Br_to_that_A": 4.59, "over_the_lowest_form_eV": {"r²SCAN": 1.37}}, {"form": "H", "Br": {"height_A": 1.61, "neighbours_A": {"Ru": [2.39, 2.5, 2.5, 2.67, 2.67, 2.82, 2.83, 2.84, 2.84, 3.13, 3.13, 3.14]}, "next_atom_beyond_those_A": 3.48, "Voronoi_volume_A3": 14.7, "from_the_nearest_Ru_site_A": 0.53, "Bader_charge_e": -0.29}, "emptiest_Ru_site_before_it_was_emptied": {"height_A": 0.0, "neighbours_A": {"Ru": [2.53, 2.53, 2.61, 2.61, 2.61, 2.61, 2.62, 2.62, 2.62, 2.7, 2.7]}, "next_atom_beyond_those_A": 3.7, "Voronoi_volume_A3": 13.0}, "nearest_atom_to_that_site_now_A": 2.39, "Br_to_that_A": 3.6, "over_the_lowest_form_eV": {"r²SCAN": 1.56}}], "lowest_form_over_the_lowest_state_of_Br_here_eV": {"r²SCAN": 0.87, "PBEsol": 1.2, "RPBE": 0.85}, "main_hops": [{"hop": 1, "between_forms": ["F", "C"], "atoms_that_move_A": [["Ru", 2.28], ["Br", 1.15]], "Br_at_the_top": {"height_A": 2.22, "neighbours_A": {"Ru": [2.47, 2.48, 2.48, 2.54, 2.59, 2.72, 2.86]}, "next_atom_beyond_those_A": 3.14, "Voronoi_volume_A3": 15.6, "Bader_charge_e": -0.32, "moment_muB": 0.0}, "top_over_its_two_ends_eV": {"r²SCAN": [1.15, 1.97]}, "top_over_the_lowest_form_eV": {"r²SCAN": 2.23}}, {"hop": 2, "between_forms": ["A", "F"], "atoms_that_move_A": [["Ru", 2.69], ["Br", 0.93]], "Br_at_the_top": {"height_A": 1.82, "neighbours_A": {"Ru": [2.52, 2.53, 2.55, 2.55, 2.66, 2.81, 2.92, 3.04, 3.04, 3.04, 3.06]}, "next_atom_beyond_those_A": 3.25, "Voronoi_volume_A3": 15.4, "Bader_charge_e": -0.32}, "top_over_its_two_ends_eV": {"r²SCAN": [2.37, 1.28]}, "top_over_the_lowest_form_eV": {"r²SCAN": 2.37}}, {"hop": 3, "between_forms": ["E", "D"], "atoms_that_move_A": [["Ru", 2.74], ["Br", 1.62]], "Br_at_the_top": {"height_A": 1.93, "neighbours_A": {"Ru": [2.46, 2.52, 2.62, 2.65, 2.72, 2.72, 2.73, 2.75, 2.89, 2.98, 3.0]}, "next_atom_beyond_those_A": 3.62, "Voronoi_volume_A3": 14.8, "Bader_charge_e": -0.34}, "top_over_its_two_ends_eV": {"r²SCAN": [1.86, 2.55]}, "top_over_the_lowest_form_eV": {"r²SCAN": 2.83}}, {"hop": 4, "between_forms": ["G", "H"], "atoms_that_move_A": [["Ru", 2.69]], "Ru_at_the_top": {"height_A": 0.01, "neighbours_A": {"Ru": [2.38, 2.39, 2.43]}, "next_atom_beyond_those_A": 2.69, "Voronoi_volume_A3": 15.6, "Bader_charge_e": 0.05}, "top_over_its_two_ends_eV": {"r²SCAN": [1.64, 1.46]}, "top_over_the_lowest_form_eV": {"r²SCAN": 3.01}}], "lowest_route_along_[1-210]": {"hops_in_a_repeat": 4, "repeat_A": {"[1-210]": 2.7, "[10-1-2]": 0.0}, "highest_hop": 2, "migration_barrier_eV": {"r²SCAN": 2.37, "PBEsol": 2.36, "RPBE": 2.17}}, "lowest_route_along_[10-1-2]": {"hops_in_a_repeat": 10, "repeat_A": {"[1-210]": 1.35, "[10-1-2]": 4.86}, "highest_hop": 4, "migration_barrier_eV": {"r²SCAN": 3.01, "PBEsol": 2.98, "RPBE": 2.76}}}, {"defect": "Br as an interstitial, or on a site beside an interstitial Ru atom", "not_calculated": "The learned potential put this defect's forms, and any routes that it found, over 1 eV above another's."}], "result": {"in the perfect crystal": {"carried_in_r²SCAN_by": "Br in place of Ru, with one Ru vacancy", "activation_energy_eV": {"r²SCAN": 4.13, "PBEsol": 4.5, "RPBE": 3.91}}, "along [1-210]": {"carried_in_r²SCAN_by": "Br in place of Ru, with one Ru vacancy", "activation_energy_eV": {"r²SCAN": 3.24, "PBEsol": 3.55, "RPBE": 3.02}}, "along [10-1-2]": {"carried_in_r²SCAN_by": "Br in place of Ru, with one Ru vacancy", "activation_energy_eV": {"r²SCAN": 3.89, "PBEsol": 4.18, "RPBE": 3.61}}, "segregation_energy_eV_negative_if_bound": {"r²SCAN": -0.67, "PBEsol": -0.67, "RPBE": -0.57}, "easiest_top_over_the_lowest_state_in_the_perfect_crystal_eV": {"r²SCAN": 2.57, "PBEsol": 2.88, "RPBE": 2.45}, "easiest_direction_less_the_perfect_crystal_eV": {"r²SCAN": -0.89, "PBEsol": -0.95, "RPBE": -0.89}, "agreement": "The methods agree on the sign. In r²SCAN, PBEsol and RPBE the activation energy is lower along the boundary. They span 0.06 eV, or 6% of the largest.", "with_the_segregation_energy_counted": {"about": "That difference plus the segregation energy is the change in the activation energy of the flux of Br, while it's dilute and in equilibrium with the perfect crystal. A strongly bound one soon fills its sites, and then gains less.", "easiest_direction_less_the_perfect_crystal_eV": {"r²SCAN": -1.56, "PBEsol": -1.62, "RPBE": -1.46}, "agreement": "The methods agree on the sign. In r²SCAN, PBEsol and RPBE that flux has a lower activation energy along the boundary. They span 0.16 eV, or 10% of the largest."}, "log10_rates": {"about": "The common logarithm of (kT/h) exp(−E/kT), per second, with that activation energy as E. The prefactor is assumed, and entropies and correlation are left out, so it may be off by a few powers of ten.", "at_100_C": {"easiest direction": {"r²SCAN": -30.9, "PBEsol": -35.1, "RPBE": -27.9, "spread": 7.2}, "perfect crystal": {"r²SCAN": -42.9, "PBEsol": -47.9, "RPBE": -39.9, "spread": 8.0}}, "at_400_C": {"easiest direction": {"r²SCAN": -11.1, "PBEsol": -13.4, "RPBE": -9.5, "spread": 3.9}, "perfect crystal": {"r²SCAN": -17.8, "PBEsol": -20.5, "RPBE": -16.1, "spread": 4.4}}}}, "structures": {"of": "Br in place of Ru, with one Ru vacancy, at the boundary, relaxed in r²SCAN", "cell_A": [[6.7603, -4.8633, 0.0], [6.7603, 4.8633, 0.0], [0.0, 0.0, 28.8611]], "boundary_at_z_A": 14.43, "symbols": "Ru Ru Ru Ru Ru Ru Ru Ru Ru Ru Ru Ru Ru Ru Ru Ru Ru Ru Ru Ru Ru Ru Ru Ru Ru Ru Ru Ru Ru Ru Ru Ru Ru Ru Ru Ru Ru Ru Ru Ru Ru Ru Ru Ru Ru Ru Ru Ru Ru Ru Ru Ru Ru Ru Ru Ru Ru Ru Ru Ru Ru Ru Ru Ru Ru Ru Ru Ru Ru Ru Ru Ru Ru Ru Ru Ru Ru Ru Ru Ru Ru Ru Ru Ru Ru Ru Ru Ru Ru Ru Ru Ru Ru Ru Ru Ru Ru Ru Ru Ru Ru Ru Ru Ru Ru Ru Ru Ru Ru Ru Ru Ru Ru Ru Ru Ru Ru Ru Ru Ru Ru Ru Ru Ru Ru Ru Ru Ru Ru Ru Ru Ru Ru Ru Ru Ru Ru Ru Br", "lowest_form_A": [[2.03, 2.2, 0.0], [0.68, 4.43, 0.0], [0.68, 0.77, 1.88], [0.68, 0.77, 26.98], [4.73, 2.2, 0.0], [3.38, 4.43, 0.0], [3.38, 0.77, 1.88], [3.38, 0.77, 26.98], [7.44, 2.2, 0.0], [6.08, 4.43, 0.0], [6.08, 0.77, 1.88], [6.08, 0.77, 26.98], [10.14, 2.2, 0.0], [8.79, 4.43, 0.0], [8.79, 0.77, 1.88], [8.79, 0.77, 26.98], [12.84, 2.2, 0.0], [11.49, 4.43, 0.0], [11.49, 0.77, 1.88], [11.49, 0.77, 26.98], [0.67, 3.34, 2.28], [2.03, 1.85, 3.97], [-0.68, 4.47, 4.3], [0.67, 2.98, 6.02], [2.03, 0.74, 6.36], [-0.68, 4.1, 8.07], [0.67, 1.86, 8.43], [2.03, 0.37, 10.1], [-0.66, 3.0, 10.44], [0.67, 4.14, 12.53], [-0.68, 2.68, 14.59], [0.67, 4.09, 16.32], [0.67, 1.51, 16.65], [-0.67, 3.0, 18.4], [2.02, 0.38, 18.73], [0.67, 1.87, 20.44], [-0.68, 4.11, 20.79], [2.03, 0.75, 22.5], [0.68, 2.99, 22.84], [-0.68, 4.47, 24.56], [2.03, 1.86, 24.89], [0.68, 3.35, 26.58], [3.38, 3.34, 2.28], [4.73, 1.85, 3.98], [2.03, 4.47, 4.3], [3.38, 2.98, 6.02], [4.73, 0.74, 6.37], [2.03, 4.1, 8.07], [3.38, 1.87, 8.41], [4.73, 0.38, 10.13], [2.01, 3.0, 10.44], [3.4, 1.49, 12.14], [3.35, 4.05, 12.53], [2.04, 2.68, 14.59], [3.39, 0.41, 14.43], [3.38, 4.1, 16.34], [3.37, 1.5, 16.71], [2.02, 3.0, 18.4], [4.74, 0.38, 18.73], [3.38, 1.87, 20.44], [2.03, 4.11, 20.79], [4.73, 0.75, 22.49], [3.38, 2.99, 22.84], [2.03, 4.47, 24.56], [4.73, 1.86, 24.88], [3.38, 3.34, 26.58], [6.08, 3.34, 2.28], [7.44, 1.86, 3.98], [4.73, 4.47, 4.3], [6.08, 2.98, 6.02], [7.43, 0.73, 6.37], [4.74, 4.12, 8.09], [6.08, 1.86, 8.42], [7.43, 0.36, 10.14], [4.75, 2.99, 10.48], [6.06, 1.47, 12.15], [6.03, 4.01, 12.56], [4.73, 2.67, 14.47], [6.05, 0.42, 14.44], [6.09, 4.1, 16.31], [6.08, 1.52, 16.71], [4.74, 3.01, 18.38], [7.43, 0.38, 18.73], [6.08, 1.88, 20.45], [4.73, 4.12, 20.78], [7.43, 0.75, 22.49], [6.08, 2.99, 22.85], [4.73, 4.47, 24.56], [7.44, 1.86, 24.88], [6.08, 3.34, 26.58], [8.79, 3.34, 2.28], [10.14, 1.85, 3.98], [7.44, 4.47, 4.3], [8.79, 2.98, 6.02], [10.14, 0.74, 6.37], [7.43, 4.1, 8.07], [8.78, 1.86, 8.41], [10.14, 0.38, 10.13], [7.43, 3.0, 10.47], [8.8, 1.47, 12.15], [8.83, 4.01, 12.56], [7.44, 2.63, 14.44], [8.81, 0.42, 14.44], [8.78, 4.1, 16.31], [8.79, 1.52, 16.71], [7.43, 3.0, 18.4], [10.13, 0.38, 18.73], [8.78, 1.88, 20.45], [7.44, 4.12, 20.8], [10.14, 0.75, 22.49], [8.79, 2.99, 22.84], [7.44, 4.48, 24.56], [10.14, 1.86, 24.88], [8.79, 3.34, 26.58], [11.49, 3.34, 2.28], [12.84, 1.85, 3.97], [10.14, 4.47, 4.3], [11.49, 2.98, 6.02], [12.84, 0.74, 6.36], [10.13, 4.12, 8.09], [11.48, 1.87, 8.41], [12.84, 0.37, 10.1], [10.12, 2.99, 10.48], [11.46, 1.49, 12.14], [11.51, 4.05, 12.53], [10.13, 2.67, 14.47], [11.47, 0.41, 14.43], [11.48, 4.1, 16.34], [11.5, 1.5, 16.71], [10.12, 3.01, 18.38], [12.84, 0.38, 18.73], [11.49, 1.87, 20.44], [10.14, 4.12, 20.78], [12.84, 0.75, 22.5], [11.49, 2.99, 22.84], [10.14, 4.47, 24.56], [12.84, 1.86, 24.89], [11.49, 3.34, 26.58], [0.67, 1.19, 13.0]], "top_of_the_easiest_route_A": [[2.03, 2.2, 0.0], [0.68, 4.43, 0.0], [0.68, 0.77, 1.88], [0.68, 0.77, 26.98], [4.73, 2.2, 0.0], [3.38, 4.43, 0.0], [3.38, 0.77, 1.88], [3.38, 0.77, 26.98], [7.44, 2.2, 0.0], [6.08, 4.43, 0.0], [6.08, 0.77, 1.88], [6.08, 0.77, 26.98], [10.14, 2.2, 0.0], [8.79, 4.43, 0.0], [8.79, 0.77, 1.88], [8.79, 0.77, 26.98], [12.84, 2.2, 0.0], [11.49, 4.43, 0.0], [11.49, 0.77, 1.88], [11.49, 0.77, 26.98], [0.67, 3.34, 2.28], [2.02, 1.85, 3.97], [-0.68, 4.46, 4.3], [0.67, 2.97, 6.03], [2.02, 0.74, 6.36], [-0.69, 4.09, 8.07], [0.67, 1.85, 8.43], [2.02, 0.34, 10.1], [-0.71, 3.02, 10.44], [0.66, 4.16, 12.56], [-0.68, 2.75, 14.61], [0.68, 4.15, 16.34], [0.7, 1.52, 16.65], [-0.67, 3.03, 18.38], [2.04, 0.4, 18.75], [0.68, 1.89, 20.44], [-0.67, 4.13, 20.79], [2.03, 0.76, 22.5], [0.68, 3.0, 22.84], [-0.67, 4.48, 24.57], [2.03, 1.86, 24.89], [0.68, 3.35, 26.58], [3.38, 3.34, 2.28], [4.73, 1.85, 3.98], [2.02, 4.46, 4.3], [3.37, 2.97, 6.02], [4.72, 0.73, 6.36], [2.01, 4.09, 8.07], [3.37, 1.86, 8.41], [4.7, 0.38, 10.16], [2.04, 2.98, 10.45], [3.4, 1.42, 12.33], [3.35, 4.04, 12.57], [2.12, 2.85, 14.6], [1.76, 0.41, 14.39], [3.42, 4.14, 16.34], [3.36, 1.5, 16.55], [2.05, 3.0, 18.39], [4.74, 0.41, 18.73], [3.39, 1.89, 20.44], [2.04, 4.13, 20.79], [4.74, 0.76, 22.5], [3.39, 3.0, 22.84], [2.03, 4.48, 24.56], [4.74, 1.86, 24.89], [3.38, 3.35, 26.58], [6.08, 3.34, 2.28], [7.43, 1.85, 3.98], [4.73, 4.46, 4.3], [6.07, 2.97, 6.01], [7.42, 0.72, 6.37], [4.73, 4.1, 8.09], [6.07, 1.84, 8.42], [7.43, 0.34, 10.14], [4.71, 2.96, 10.52], [6.04, 1.49, 12.17], [6.07, 4.05, 12.55], [4.68, 2.7, 14.45], [6.04, 0.46, 14.44], [6.09, 4.14, 16.31], [6.08, 1.54, 16.71], [4.75, 3.03, 18.37], [7.45, 0.4, 18.73], [6.09, 1.89, 20.46], [4.74, 4.13, 20.79], [7.44, 0.76, 22.49], [6.09, 3.0, 22.85], [4.74, 4.48, 24.56], [7.44, 1.86, 24.88], [6.08, 3.35, 26.58], [8.78, 3.34, 2.28], [10.13, 1.85, 3.98], [7.43, 4.46, 4.3], [8.78, 2.98, 6.01], [10.13, 0.72, 6.37], [7.43, 4.09, 8.07], [8.78, 1.85, 8.4], [10.13, 0.36, 10.13], [7.42, 2.98, 10.46], [8.8, 1.46, 12.12], [8.8, 3.94, 12.42], [7.44, 2.73, 14.43], [8.81, 0.54, 14.44], [8.8, 4.07, 16.44], [8.8, 1.54, 16.75], [7.45, 3.02, 18.41], [10.15, 0.39, 18.74], [8.79, 1.89, 20.46], [7.44, 4.13, 20.79], [10.15, 0.75, 22.5], [8.79, 3.0, 22.85], [7.44, 4.48, 24.57], [10.14, 1.86, 24.88], [8.79, 3.35, 26.58], [11.49, 3.34, 2.28], [12.84, 1.85, 3.97], [10.13, 4.47, 4.3], [11.48, 2.97, 6.01], [12.83, 0.73, 6.36], [10.12, 4.11, 8.07], [11.48, 1.85, 8.4], [12.81, 0.33, 10.07], [10.14, 2.97, 10.43], [11.42, 1.46, 12.12], [11.52, 4.05, 12.54], [10.13, 2.79, 14.46], [11.47, 0.46, 14.43], [11.5, 4.14, 16.36], [11.51, 1.54, 16.7], [10.16, 3.01, 18.42], [12.85, 0.41, 18.72], [11.5, 1.88, 20.45], [10.15, 4.13, 20.8], [12.85, 0.76, 22.5], [11.5, 3.0, 22.85], [10.14, 4.48, 24.56], [12.85, 1.86, 24.88], [11.49, 3.35, 26.58], [0.38, 1.62, 12.62]]}, "run_times": ["search for forms and paths on the learned potential PET-MAD, 16 runs (95 to 140 atoms): 2 to 1,459 s each on 8 vCPUs (AMD EPYC, Intel Xeon).", "search for forms and paths on the learned potential PET-MAD, 2 runs (139 to 141 atoms): 1,758 to 8,108 s each on 16 vCPUs (AMD EPYC).", "force constants on the learned potential PET-MAD, from which DFT's optimiser starts, 12 runs (139 to 140 atoms): 46 to 192 s each on 8 vCPUs (AMD EPYC, Intel Xeon).", "r²SCAN relaxations of forms, paths and saddles in the DFT code, 14 runs (139 to 140 atoms): 16 to 159 s each on one H100.", "r²SCAN single point, with a search for lower electronic states, in the DFT code, 14 runs (139 to 140 atoms): 45 to 66 s each on one H100.", "PBEsol stresses of the perfect crystal, for its lattice, in the DFT code (2 atoms): 13 s on 16 vCPUs (AMD EPYC).", "PBEsol single point, with a search for lower electronic states, in the DFT code, 6 runs (139 to 140 atoms): 22 to 25 s each on one H100.", "RPBE stresses of the perfect crystal, for its lattice, in the DFT code (2 atoms): 13 s on 16 vCPUs (AMD EPYC).", "RPBE single point, with a search for lower electronic states, in the DFT code, 6 runs (139 to 140 atoms): 24 to 30 s each on one H100.", "r²SCAN single point, with a search for lower electronic states, in the DFT code (140 atoms): 725 s on 16 vCPUs (AMD EPYC).", "PBEsol single point, with a search for lower electronic states, in the DFT code (140 atoms): 348 s on 16 vCPUs (AMD EPYC).", "RPBE single point, with a search for lower electronic states, in the DFT code (140 atoms): 343 s on 16 vCPUs (AMD EPYC).", "r²SCAN relaxations of forms, paths and saddles in the DFT code, 6 runs (95 to 96 atoms): 349 to 1,233 s each on 8 vCPUs (AMD EPYC 9755).", "r²SCAN single point, with a search for lower electronic states, in the DFT code, 5 runs (95 to 96 atoms): 676 to 1,173 s each on 8 vCPUs (AMD EPYC, AMD EPYC 9755).", "PBEsol single point, with a search for lower electronic states, in the DFT code, 4 runs (95 to 96 atoms): 238 to 555 s each on 8 vCPUs (AMD EPYC, AMD EPYC 9755).", "RPBE single point, with a search for lower electronic states, in the DFT code, 4 runs (95 to 96 atoms): 251 to 584 s each on 8 vCPUs (AMD EPYC, AMD EPYC 9755)."]}